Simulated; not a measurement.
{"material": "amorphous Ag₂₄Si₁₇Ge₇Te₅₂", "family": "selector and phase-change alloys", "design": {"base": "Te", "second": "Ag", "second_percent": 24, "third": "Ge", "third_percent": 7, "fourth": "Si", "fourth_percent": 17}, "nominal_atomic_percent": {"Ag": 24.0, "Ge": 7.0, "Si": 17.0, "Te": 52.0}, "method": "One cell of this glass, which learned potentials quenched from the melt and DFT then relaxed. One cell's values scatter about the glass's. The melts were cooled under a load, which was chosen to bring six trial glasses near their measured densities. So fast a quench leaves more disorder than a real glass has, and the composition may really crystallise or unmix. VASP then calculated the cells in r²SCAN+rVV10 at one k-point, without spin. A cell counts as relaxed if no force is over 0.15 eV/Å. A learned potential proposes how the ions follow a strain or a field, and directions in which it slides are pinned. That can leave one cell's modulus a fifth too high. The moduli are Voigt's averages, an upper bound. Neighbours are counted within 0.4 Å of the sum of their covalent radii but not across four-membered rings, and their means are over the atoms. The mean bond length averages each kind of bond's median. The formation energy is from the elements' crystals and molecules, whose runs had their own cutoff and k-meshes, with no correction. The electrons' responses are plain r²SCAN's. The spectrum is of independent electrons on a finer mesh, with the empty bands raised by HSE06's shift. Tauc's line is fitted where α is 100,000 to 400,000 per cm. The index is at 1550 nm, from that spectrum alone. The index leaves out the defects' absorption, below the Tauc gap or under 0.25 eV in r²SCAN. A nearly gapless cell's index can be a fifth from the others'.", "check_against_measurements": {"summary": "Against measurements on chalcogenide films and glasses, this method's mean error, and its root-mean-square error in a change, were: density 3% low and 4% (32 cases, and 1 with no value); Young's modulus 14% low and 20% (32 cases); index 7% high and 11% (18 cases); dielectric constant κ 4% high and 24% (8 cases, and 2 with no value); Tauc gap 22% low and 29% (27 cases). Over amorphous materials of all sorts, they were 1% high and 2% for 50 bond lengths, and 1% high and 13% for 53 coordination numbers. Between like materials the Tauc gap did no better than predicting no change. There were too few cases to judge dielectric constant κ. No formation energy or thermal conductivity was compared.", "properties": {"density": {"bar": "met", "least_change_taken_as_resolved": "10%"}, "Young's modulus": {"bar": "missed, with an error in a change of 20%, against a bar of 13% and 44% for predicting no change", "least_change_taken_as_resolved": "22%"}, "refractive index": {"bar": "missed, with an error in a change of 11%, against a bar of 3.5% and 22% for predicting no change", "least_change_taken_as_resolved": "13%"}, "mean bond length": {"bar": "missed, with an error in a change of 2.7% among films, against a bar of 2% and 22% for predicting no change", "least_change_taken_as_resolved": "4%"}, "mean coordination number": {"bar": "missed, with an error in a change of 13% (15% among films), against a bar of 10% and 69% for predicting no change", "least_change_taken_as_resolved": "17%"}}, "failed": {"Tauc gap, between like materials": "an error in a change of 29%, against a bar of 9% and 24% for predicting no change"}}, "atoms_in_the_cell": {"Ag": 24, "Ge": 7, "Si": 17, "Te": 52}, "density_g_per_cm3": 5.991, "youngs_modulus_gpa": 35.733, "mean_coordination": 3.96, "mean_bond_length_angstrom": 2.751, "formation_energy_ev_per_atom": 0.027, "bulk_modulus_gpa": 31.471, "shear_modulus_gpa": 13.631, "failures": [], "structure_from_the_learned_potential": {"cubic_cell_side_angstrom": 14.024, "positions_angstrom": {"Ag": [[13.565, 6.531, 3.302], [9.912, 12.662, 6.255], [0.347, 3.521, 13.628], [4.802, 3.04, 3.387], [12.34, 5.066, 1.125], [5.95, 0.84, 7.984], [5.894, 8.344, 0.44], [10.421, 7.473, 5.496], [5.268, 10.771, 2.1], [12.265, 11.039, 3.91], [11.923, 0.753, 11.251], [9.036, 3.588, 5.212], [3.546, 5.566, 2.631], [9.546, 1.964, 1.033], [1.266, 12.949, 6.786], [9.731, 8.47, 1.014], [3.969, 9.571, 4.339], [1.77, 5.931, 5.434], [7.676, 6.919, 9.287], [10.36, 9.965, 7.235], [12.339, 11.294, 13.717], [7.516, 9.684, 8.066], [13.338, 0.233, 13.75], [13.515, 1.154, 7.309]], "Ge": [[1.469, 9.074, 8.483], [8.158, 13.867, 1.698], [0.566, 3.754, 4.768], [0.477, 8.602, 10.719], [6.868, 6.575, 4.898], [6.029, 0.321, 0.346], [2.594, 12.227, 12.188]], "Si": [[12.351, 1.471, 3.733], [13.284, 9.084, 0.402], [6.09, 1.598, 12.232], [5.143, 3.501, 11.23], [7.326, 4.448, 1.362], [13.859, 6.239, 11.068], [12.153, 3.498, 4.881], [4.55, 10.702, 8.398], [8.803, 3.212, 9.838], [1.632, 9.304, 0.553], [4.478, 13.697, 4.069], [13.872, 9.098, 6.726], [2.864, 3.923, 10.801], [9.999, 1.901, 8.19], [1.283, 2.233, 10.697], [8.324, 2.362, 12.008], [8.104, 10.945, 12.96]], "Te": [[2.561, 9.321, 12.2], [4.878, 7.126, 9.639], [2.026, 1.184, 12.886], [13.646, 12.522, 1.906], [4.266, 1.523, 5.713], [12.352, 7.019, 13.185], [1.069, 4.46, 2.23], [10.878, 5.278, 3.664], [5.748, 13.825, 10.556], [5.694, 11.794, 13.513], [0.786, 5.945, 8.182], [3.341, 4.767, 8.472], [0.005, 12.798, 11.481], [3.79, 8.577, 7.149], [1.995, 5.666, 12.42], [1.981, 1.315, 8.504], [3.843, 0.813, 1.838], [3.626, 8.257, 1.869], [7.65, 6.8, 2.342], [0.689, 1.074, 4.576], [1.077, 8.473, 4.621], [8.488, 5.818, 6.742], [12.236, 2.225, 1.294], [9.654, 9.208, 9.741], [10.839, 13.499, 3.642], [9.622, 0.327, 12.688], [4.644, 5.281, 5.138], [9.915, 5.425, 10.099], [4.962, 4.174, 0.592], [13.026, 3.279, 11.075], [12.561, 10.448, 10.889], [11.342, 13.849, 8.65], [5.752, 9.842, 10.412], [6.754, 12.609, 3.699], [12.878, 11.378, 6.582], [8.438, 1.122, 6.414], [6.628, 9.161, 5.387], [2.315, 11.654, 9.04], [12.211, 7.487, 7.665], [7.647, 2.609, 3.036], [8.051, 8.44, 12.834], [11.895, 3.525, 7.406], [5.811, 5.789, 12.118], [11.986, 8.69, 2.539], [2.168, 11.763, 0.972], [9.033, 4.409, 13.486], [2.752, 11.98, 4.607], [6.378, 3.466, 8.927], [9.001, 11.808, 10.757], [9.599, 11.438, 0.866], [6.148, 12.136, 7.181], [9.334, 9.969, 4.7]]}}, "structure_relaxed_by_dft": {"cubic_cell_side_angstrom": 14.145, "positions_angstrom": {"Ag": [[13.574, 6.579, 3.435], [10.703, 13.335, 6.405], [0.491, 3.508, 13.862], [4.688, 3.002, 3.33], [12.544, 5.083, 1.153], [6.258, 0.675, 8.232], [5.875, 8.379, 0.2], [10.416, 7.46, 5.643], [5.04, 10.813, 1.681], [13.048, 10.523, 3.892], [12.099, 0.929, 11.667], [9.133, 3.631, 5.213], [3.562, 5.622, 2.825], [9.648, 2.044, 1.293], [1.064, 13.012, 6.541], [9.728, 8.202, 0.783], [4.129, 9.626, 4.167], [1.837, 5.956, 5.52], [7.761, 7.355, 9.254], [10.181, 10.324, 6.936], [12.455, 11.431, 14.0], [7.537, 10.203, 8.122], [13.593, 0.254, 14.074], [13.613, 1.129, 7.321]], "Ge": [[1.405, 9.27, 8.52], [8.381, 13.895, 1.848], [0.496, 3.828, 4.939], [0.494, 8.589, 10.746], [6.902, 6.496, 4.934], [6.227, 0.431, 0.493], [2.523, 12.225, 12.239]], "Si": [[12.453, 1.562, 3.772], [13.368, 9.096, 0.242], [6.239, 1.706, 12.515], [5.225, 3.526, 11.477], [7.302, 4.549, 1.369], [0.014, 6.196, 11.258], [12.157, 3.554, 4.976], [4.393, 10.95, 8.408], [8.85, 3.257, 10.005], [1.643, 9.342, 0.453], [4.481, 13.649, 3.964], [13.873, 9.076, 6.827], [2.964, 3.974, 11.046], [10.128, 2.014, 8.369], [1.354, 2.329, 10.763], [8.453, 2.458, 12.212], [8.25, 11.156, 13.001]], "Te": [[2.596, 9.29, 12.222], [4.947, 7.243, 9.774], [1.97, 1.109, 12.93], [13.665, 12.584, 2.13], [4.529, 1.387, 5.585], [12.488, 6.908, 13.22], [1.071, 4.556, 2.402], [10.922, 5.31, 3.683], [5.894, 13.926, 10.87], [5.814, 12.156, 13.424], [0.726, 5.941, 8.258], [3.416, 4.93, 8.726], [13.968, 12.811, 11.778], [3.761, 8.71, 7.302], [2.106, 5.675, 12.727], [1.975, 1.458, 8.541], [3.878, 0.778, 1.795], [3.654, 8.231, 1.752], [7.578, 6.926, 2.289], [0.662, 1.126, 4.658], [1.001, 8.486, 4.715], [8.46, 5.785, 6.878], [12.35, 2.284, 1.305], [9.815, 9.551, 9.511], [11.192, 13.524, 3.673], [9.722, 0.412, 12.937], [4.657, 5.197, 5.292], [9.777, 5.559, 10.138], [4.907, 4.216, 0.701], [13.212, 3.422, 11.156], [12.631, 10.333, 11.22], [11.547, 0.025, 9.016], [5.767, 10.301, 10.377], [6.611, 12.342, 3.419], [12.863, 11.371, 6.499], [8.677, 1.156, 6.517], [6.593, 9.065, 5.483], [2.095, 11.886, 8.923], [12.271, 7.415, 7.758], [7.595, 2.752, 3.097], [8.069, 8.65, 12.774], [12.046, 3.556, 7.519], [5.975, 5.859, 12.179], [11.982, 8.563, 2.298], [2.227, 11.796, 0.881], [9.113, 4.504, 13.73], [2.723, 11.96, 4.532], [6.397, 3.265, 9.109], [9.395, 12.067, 10.919], [9.624, 11.495, 0.91], [5.982, 12.35, 7.067], [9.178, 9.69, 4.501]]}}, "run_times": ["melt and quench on the learned potential PET-MAD-S 1.6 (with VASP's single points, to correct its pressure), 6 runs (100 atoms): 4,179 to 8,931 s each on 4 vCPUs (AMD EPYC).", "r²SCAN+rVV10 relaxation in VASP, 6 runs (100 atoms): 838 to 3,677 s each on 16 vCPUs (AMD EPYC, Intel Xeon).", "a step, with no result, 4 runs: 79 to 151 s each on 16 vCPUs (AMD EPYC, Intel Xeon).", "r²SCAN+rVV10 elastic constants in VASP, 6 runs (100 atoms): 935 to 1,788 s each on 16 vCPUs (AMD EPYC).", "HSE06 levels in VASP, 4 runs (100 atoms): 194 to 367 s each on 16 vCPUs (AMD EPYC).", "r²SCAN optical spectrum in VASP, 4 runs (100 atoms): 636 to 971 s each on 16 vCPUs (AMD EPYC)."]}